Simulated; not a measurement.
{"material": "amorphous Ge₃₁Sb₂₃Te₂₄Se₂₂", "family": "selector and phase-change alloys", "design": {"base": "Ge", "second": "Sb", "second_percent": 23, "third": "Te", "third_percent": 24, "fourth": "Se", "fourth_percent": 22}, "nominal_atomic_percent": {"Ge": 31.0, "Sb": 23.0, "Se": 22.0, "Te": 24.0}, "method": "One cell of this glass, which learned potentials quenched from the melt and DFT then relaxed. One cell's values scatter about the glass's. The melts were cooled under a load, which was chosen to bring six trial glasses near their measured densities. So fast a quench leaves more disorder than a real glass has, and the composition may really crystallise or unmix. VASP then calculated the cells in r²SCAN+rVV10 at one k-point, without spin. A cell counts as relaxed if no force is over 0.15 eV/Å. A learned potential proposes how the ions follow a strain or a field, and directions in which it slides are pinned. That can leave one cell's modulus a fifth too high. The moduli are Voigt's averages, an upper bound. Neighbours are counted within 0.4 Å of the sum of their covalent radii but not across four-membered rings, and their means are over the atoms. The mean bond length averages each kind of bond's median. The formation energy is from the elements' crystals and molecules, whose runs had their own cutoff and k-meshes, with no correction. The electrons' responses are plain r²SCAN's. The spectrum is of independent electrons on a finer mesh, with the empty bands raised by HSE06's shift. Tauc's line is fitted where α is 100,000 to 400,000 per cm. The index is at 1550 nm, from that spectrum alone. The index leaves out the defects' absorption, below the Tauc gap or under 0.25 eV in r²SCAN. A nearly gapless cell's index can be a fifth from the others'.", "check_against_measurements": {"summary": "Against measurements on chalcogenide films and glasses, this method's mean error, and its root-mean-square error in a change, were: density 3% low and 4% (32 cases, and 1 with no value); Young's modulus 14% low and 20% (32 cases); index 7% high and 11% (18 cases); dielectric constant κ 4% high and 24% (8 cases, and 2 with no value); Tauc gap 22% low and 29% (27 cases). Over amorphous materials of all sorts, they were 1% high and 2% for 50 bond lengths, and 1% high and 13% for 53 coordination numbers. Between like materials the Tauc gap did no better than predicting no change. There were too few cases to judge dielectric constant κ. No formation energy or thermal conductivity was compared.", "properties": {"density": {"bar": "met", "least_change_taken_as_resolved": "10%"}, "Young's modulus": {"bar": "missed, with an error in a change of 20%, against a bar of 13% and 44% for predicting no change", "least_change_taken_as_resolved": "22%"}, "refractive index": {"bar": "missed, with an error in a change of 11%, against a bar of 3.5% and 22% for predicting no change", "least_change_taken_as_resolved": "13%"}, "mean bond length": {"bar": "missed, with an error in a change of 2.7% among films, against a bar of 2% and 22% for predicting no change", "least_change_taken_as_resolved": "4%"}, "mean coordination number": {"bar": "missed, with an error in a change of 13% (15% among films), against a bar of 10% and 69% for predicting no change", "least_change_taken_as_resolved": "17%"}}, "failed": {"Tauc gap, between like materials": "an error in a change of 29%, against a bar of 9% and 24% for predicting no change"}}, "atoms_in_the_cell": {"Ge": 30, "Sb": 22, "Se": 21, "Te": 23}, "density_g_per_cm3": 5.372, "youngs_modulus_gpa": 26.518, "mean_coordination": 2.875, "mean_bond_length_angstrom": 2.653, "formation_energy_ev_per_atom": -0.006, "bulk_modulus_gpa": 21.521, "shear_modulus_gpa": 10.241, "failures": [], "structure_from_the_learned_potential": {"cubic_cell_side_angstrom": 14.199, "positions_angstrom": {"Ge": [[1.131, 13.416, 2.964], [6.287, 10.608, 11.185], [10.321, 8.292, 5.128], [1.059, 0.743, 8.922], [13.739, 7.025, 2.84], [2.949, 13.707, 10.079], [5.94, 4.487, 8.527], [3.253, 13.902, 1.8], [4.828, 7.055, 4.415], [4.612, 12.722, 8.384], [2.016, 12.679, 12.176], [4.289, 2.746, 9.037], [5.895, 9.959, 6.16], [7.835, 11.75, 6.004], [8.617, 4.766, 3.991], [1.105, 7.945, 1.107], [13.167, 13.712, 8.303], [13.415, 5.992, 9.555], [9.482, 11.012, 13.205], [1.478, 13.55, 5.481], [8.344, 13.155, 1.784], [11.872, 10.854, 2.547], [2.205, 4.11, 9.478], [6.866, 5.996, 5.27], [6.865, 6.187, 0.544], [3.757, 5.468, 2.84], [8.085, 13.471, 4.216], [10.88, 4.394, 11.855], [0.475, 1.842, 13.544], [9.166, 2.088, 6.713]], "Sb": [[8.12, 8.666, 2.012], [10.825, 13.288, 12.644], [7.164, 6.873, 11.289], [0.964, 8.435, 8.391], [10.903, 13.488, 1.299], [6.08, 12.961, 12.593], [8.557, 3.39, 12.939], [3.347, 2.89, 3.584], [14.169, 9.012, 13.012], [0.29, 3.491, 3.532], [14.149, 6.16, 12.166], [9.652, 5.772, 8.513], [10.225, 1.982, 2.152], [7.209, 11.229, 0.428], [1.43, 8.799, 5.546], [0.992, 11.236, 8.964], [7.486, 1.435, 1.284], [0.259, 11.368, 1.444], [5.21, 6.993, 9.158], [6.296, 1.277, 3.917], [1.78, 1.856, 6.562], [9.653, 12.582, 9.26]], "Se": [[9.238, 10.201, 3.866], [5.801, 4.058, 6.201], [6.004, 4.686, 2.238], [4.973, 13.301, 3.32], [5.122, 10.335, 9.129], [14.185, 13.628, 12.95], [13.616, 12.533, 6.242], [11.683, 4.225, 9.512], [9.755, 6.806, 3.138], [8.103, 3.804, 9.346], [0.769, 5.17, 7.869], [12.757, 11.87, 9.778], [4.423, 1.145, 7.29], [3.65, 7.672, 6.391], [9.131, 5.173, 0.506], [12.647, 8.836, 4.034], [1.815, 10.352, 11.455], [1.0, 6.315, 4.574], [1.976, 9.687, 2.475], [11.555, 6.563, 12.487], [2.772, 6.223, 0.753]], "Te": [[3.516, 11.96, 0.01], [3.274, 11.671, 6.222], [13.237, 2.378, 5.749], [10.454, 4.545, 6.067], [10.335, 0.551, 4.68], [4.381, 1.445, 11.266], [10.959, 9.327, 0.456], [7.508, 7.795, 7.124], [8.437, 0.146, 11.638], [10.968, 0.987, 8.573], [5.954, 4.593, 12.523], [11.883, 2.371, 13.224], [13.813, 1.137, 2.061], [7.288, 13.589, 7.983], [3.05, 5.935, 11.093], [0.377, 2.593, 10.61], [10.249, 11.174, 6.847], [5.539, 9.326, 3.378], [3.567, 2.104, 0.881], [12.347, 8.108, 8.497], [12.411, 4.947, 2.12], [8.843, 9.921, 10.824], [5.513, 8.644, 12.749]]}}, "structure_relaxed_by_dft": {"cubic_cell_side_angstrom": 14.296, "positions_angstrom": {"Ge": [[0.942, 13.52, 3.064], [6.253, 10.622, 11.358], [10.383, 8.498, 5.337], [1.104, 0.748, 9.145], [13.982, 7.378, 2.705], [3.02, 13.767, 10.165], [6.057, 4.436, 8.549], [3.158, 13.861, 1.941], [4.841, 7.066, 4.413], [4.666, 12.786, 8.463], [2.057, 12.748, 12.255], [4.351, 2.723, 9.044], [5.832, 9.932, 6.14], [7.691, 11.852, 5.976], [8.674, 4.776, 3.921], [1.379, 8.402, 1.257], [13.302, 13.75, 8.629], [13.607, 6.017, 9.606], [9.61, 11.179, 13.254], [1.504, 13.54, 5.606], [8.394, 13.306, 1.758], [11.892, 11.017, 2.614], [2.308, 4.177, 9.448], [6.931, 6.021, 5.221], [6.691, 6.063, 0.539], [3.713, 5.533, 2.818], [8.046, 13.581, 4.186], [10.867, 4.473, 11.779], [0.615, 1.988, 13.733], [9.217, 1.89, 6.859]], "Sb": [[8.707, 8.379, 1.977], [10.908, 13.577, 12.72], [7.351, 6.812, 11.394], [0.841, 8.36, 8.416], [10.981, 13.726, 1.281], [6.14, 12.933, 12.863], [8.694, 3.315, 13.163], [2.878, 3.055, 3.558], [14.293, 9.299, 13.337], [14.271, 3.526, 3.626], [13.923, 6.332, 12.872], [9.757, 5.635, 8.46], [10.254, 2.082, 2.3], [7.413, 11.217, 0.501], [1.603, 8.722, 5.623], [0.913, 11.202, 8.964], [7.52, 1.521, 1.357], [0.067, 11.607, 1.41], [5.379, 6.941, 9.265], [6.232, 1.284, 3.966], [1.756, 1.742, 6.71], [9.719, 12.751, 9.239]], "Se": [[9.159, 10.136, 3.819], [5.938, 4.056, 6.212], [5.835, 4.511, 2.221], [4.913, 13.378, 3.491], [5.058, 10.381, 9.335], [0.104, 13.883, 13.009], [13.821, 12.461, 6.608], [11.777, 4.197, 9.483], [10.19, 6.695, 3.39], [8.199, 3.671, 9.328], [0.865, 5.067, 7.784], [12.831, 11.788, 9.962], [4.468, 1.161, 7.231], [3.699, 7.44, 6.484], [9.064, 5.267, 0.566], [12.77, 9.051, 3.969], [1.802, 10.39, 11.583], [0.786, 6.38, 4.567], [1.986, 10.259, 2.638], [11.467, 6.782, 12.121], [2.964, 6.641, 0.782]], "Te": [[3.534, 12.003, 0.023], [3.297, 11.651, 6.332], [13.293, 2.128, 5.862], [10.398, 4.367, 6.009], [10.364, 0.44, 4.742], [4.519, 1.383, 11.282], [11.077, 9.417, 0.429], [7.707, 7.869, 6.929], [8.474, 0.199, 11.628], [11.15, 1.019, 8.725], [6.1, 4.482, 12.498], [11.996, 2.664, 13.356], [13.837, 1.228, 2.014], [7.388, 13.767, 7.972], [3.204, 6.073, 11.024], [0.513, 2.746, 10.746], [10.15, 11.285, 6.748], [5.446, 9.374, 3.466], [3.397, 1.968, 0.927], [12.398, 7.908, 8.084], [12.933, 5.558, 1.183], [8.841, 10.05, 10.945], [5.638, 8.565, 12.895]]}}, "run_times": ["melt and quench on a learned NEP in LAMMPS, and an anneal on PET-MAD-S 1.6, 6 runs (96 to 104 atoms): 795 to 1,562 s each on 4 vCPUs (AMD EPYC, Intel Xeon).", "r²SCAN+rVV10 relaxation in VASP, 6 runs (96 to 104 atoms): 963 to 1,414 s each on 16 vCPUs (AMD EPYC, Intel Xeon).", "r²SCAN response to a field in VASP, 2 runs (96 to 104 atoms): 1,403 to 2,972 s each on 16 vCPUs (AMD EPYC, Intel Xeon).", "r²SCAN+rVV10 force constants in VASP, 2 runs (96 to 104 atoms): 518 to 734 s each on 16 vCPUs (AMD EPYC, Intel Xeon).", "r²SCAN+rVV10 elastic constants in VASP, 6 runs (96 to 104 atoms): 701 to 1,846 s each on 16 vCPUs (AMD EPYC, Intel Xeon).", "HSE06 levels in VASP, 4 runs (96 to 104 atoms): 157 to 261 s each on 16 vCPUs (AMD EPYC).", "r²SCAN optical spectrum in VASP, 4 runs (96 to 104 atoms): 487 to 927 s each on 16 vCPUs (AMD EPYC).", "r²SCAN response to a field in VASP, with no result, 2 runs: 70 to 6,429 s each on 16 vCPUs (AMD EPYC, Intel Xeon)."]}